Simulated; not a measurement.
{"formula": "LaAl", "space_group": "Cmcm", "property": "relaxed structure and ground state", "method": {"name": "r²SCANh", "program": "dft", "in_general": "The crystal is relaxed with density functional theory in a plane-wave PAW code, using r²SCANh, a hybrid of r²SCAN with a tenth of exact exchange, with spin. DFT starts from a learned potential's guess (PET-MAD or PET-OMat) where that lies near the starting structure, and from the starting structure too where the guess goes far. A few collinear magnetic orders are tried wherever a moment survives, and the relaxation keeps the starting symmetry unless such an order lowers it. All this is at 0 K, for perfectly ordered crystals, without zero-point energy, spin–orbit coupling, a Hubbard U or long-range dispersion forces. Here r²SCAN relaxes each crystal first and searches its magnetic orders. r²SCANh then relaxes it again on a coarser k-mesh, and its energy is corrected to the usual mesh by the change that r²SCAN shows between the two. That leaves an error of about 2 meV per atom in an insulator, and up to 20 in a metal. Where both functionals give a crystal no moments and a gap of over 0.15 eV, and r²SCAN shows that the coarser mesh displaces its structure, that is corrected in the same way."}, "notes": ["r²SCANh began from r²SCAN's result, and ran on a coarser k-mesh. Its energy is corrected to the usual mesh by the change that r²SCAN shows between the two, which in a metal leaves it uncertain by 5 to 20 meV per atom."], "structure": {"cell": {"a": 9.452, "b": 7.809, "c": 5.757}, "sites": [["La", "8g", 0.1763, 0.3375, 0.25], ["Al", "4a", 0, 0, 0], ["Al", "4c", 0, 0.6984, 0.25]], "relaxed_in": "r²SCANh", "starting_structure": "a calculated one from the Materials Project", "before_relaxation": {"space_group": "Cmcm", "cell": {"a": 9.471, "b": 7.795, "c": 5.742}, "sites": [["La", "8g", 0.1774, 0.3357, 0.25], ["Al", "4a", 0, 0, 0], ["Al", "4c", 0, 0.6983, 0.25]]}}, "values": {"volume_Å3_per_atom": 26.56, "density_g_per_cm3": 5.19, "formation_energy_eV_per_atom": -0.5, "band_gap_eV": 0.0, "magnetic_order": "none"}, "notes_on_the_results": {"notes": ["Relaxed LaAl: space group Cmcm, 8 atoms in the primitive cell, 26.56 Å³ per atom, 5.19 g/cm³", "Neighbours: La has 8 Al at 3.25 to 3.61 Å and 5 La (1 at 3.33, 2 at 3.48 and 2 at 3.84 Å). Al1 has 4 Al (2 at 2.76 and 2 at 2.88 Å) and 8 La (4 at 3.43 and 4 at 3.61 Å) [icosahedron]. Al2 has 2 Al at 2.76 Å (63° apart) and 8 La (2 at 3.25, 2 at 3.27 and 4 at 3.34 Å).", "Formation energy: −0.500 eV per atom, from double hcp La (space group P6_3/mmc) and fcc Al (space group Fm-3m).", "Magnetism: no moments. No lower state with moments came from a search in r²SCAN.", "r²SCAN had relaxed the crystal to 26.56 Å³ per atom.", "Band gap (r²SCANh): none, so it is a metal."]}, "run_times": {"this_calculation": ["r²SCAN single point, 7 runs (8 atoms): from 9 s (75 k-points) to 20 s (420 k-points) on 4 vCPUs, summing to 1.7 min.", "r²SCAN relaxation (8 atoms, 180 k-points, 5 steps): 7 s on 16 vCPUs (AMD EPYC).", "r²SCANh relaxation (8 atoms, 75 k-points, 3 steps): 2.6 min on 16 vCPUs (Intel Xeon).", "Together these used 51 vCPU-minutes."]}}